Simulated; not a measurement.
{"formula": "Co2FeS4", "space_group": "Fd-3m", "property": "Bader charges", "method": {"name": "r²SCAN, with Bader's analysis of the density", "program": "our DFT code", "known_error": "In our tests on over 100 crystals, our DFT code's and VASP's mean charges of an element differed by 0.01 e in the median, and by about 0.3 e at most, in perchlorates, where our DFT code's match a calculation with all the electrons."}, "notes": ["A Bader charge is not an oxidation state: in a salt it's usually smaller, and in an alloy it also counts how the atoms share the space.", "Our own script averages the atoms' charges, and gives any maximum of the density on a bond between two like atoms of a non-metal or metalloid to those atoms.", "The remaining notes are on the crystal's structure and ground state.", "r²SCAN's large moments can open a gap in a chalcogenide or pnictide of Fe, Co or Ni that is really a metal, as FeSe is, though a real gap may also be over twice as wide.", "r²SCAN can choose the wrong magnetic order, or give one to a crystal that really has none."], "caution": "The crystal's structure or ground state is in some doubt; see the notes after the results.", "values": {"mean_charges_e": {"Co": 0.81, "Fe": 1.03, "S": -0.66}, "mean_basin_volumes_Å3": {"Co": 9.1, "Fe": 12.8, "S": 19.2}}, "structure": {"origin_choice": 2, "cell": {"a": 9.522}, "sites": [["Co", "16c", 0, 0, 0], ["Fe", "8b", 0.375, 0.375, 0.375], ["S", "32e", 0.2371, 0.2371, 0.2371]], "relaxed_in": "r²SCAN", "starting_structure": "a calculated one from the Open Quantum Materials Database"}, "ground_state": {"method": "r²SCAN", "program": "our DFT code", "energy_above_hull_meV_per_atom": 21, "magnetic_order": "antiferromagnetic", "kind_of_order_is_decided_in_this_method": false}, "notes_on_the_results": {"notes": ["The remaining notes are on the crystal's structure and ground state.", "The magnetic order is undecided, since the states that were compared may fill their orbitals differently.", "A distortion to a lower symmetry strains the crystal by up to 0.5% and shifts atoms by up to 0.01 Å, which is averaged out in the structure that is given."]}, "run_times": {"this_property": ["Our DFT code, r²SCAN single point with Bader charges (14 atoms, 192 k-points, spin-polarised): 89 s on 4 vCPUs (AMD EPYC)."]}}